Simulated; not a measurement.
{"fragment": "CH3CHCHC", "formula": "C4H5", "face": "tetragonal WSi₂(112)", "about": "Part of a network of reactions for the thermal atomic layer deposition of WSi2 on itself. The slab was cut from the crystal at rev-vdW-DF2's lattice (a = 3.226, c = 7.858 Å), and is 8.4 Å thick, with its lowest 57% of atoms held and Si outermost. In rev-vdW-DF2 it had the lowest surface energy of 19 endings of 9 low-index faces that aren't polar, each in its smallest cell, at chemical potentials midway between those of the film's equilibria with its two neighbouring solids. In rev-vdW-DF2's tests of this slab with Cl, CO and an adatom, a finer k-mesh than the energies' moved an energy of adsorption by up to 0.005 eV (0.3%), a wider cell (where the site was the same) by 0.04 eV (2.4%), and more held layers by 0.09 eV (5.5%), where the percentages are of those energies' mean size. Its outer atoms shift off their symmetric places, in patterns that lie within 0.02 eV a cell of one another. The film is taken to be this form of the crystal, though it may grow in another, or be amorphous.", "method": "Plane-wave PAW DFT. rev-vdW-DF2 made the structures and vibrations, from starts that learned potentials proposed, and r²SCAN+rVV10, optB88-vdW and RPBE are single points on those structures. optB88-vdW is close kin to rev-vdW-DF2, so their agreement shows little, and RPBE has no dispersion, so it binds large fragments too weakly. A star marks what is adsorbed. Each fragment is alone in its cell on a clean face, where a film that grows is crowded and rough. Energies are electronic, with no zero-point energy unless they say so. The slab is W24Si60, with its lowest 48 atoms held, in a cell of 1.24 nm² by 25 Å, with a dipole correction. Its k-mesh is 2×2 shifted for structures and 3×3 for energies, which are extrapolated from a Gaussian smearing of 0.2 eV. Each energy had a search for lower electronic states. rev-vdW-DF2's also tested for a magnet, and the other methods have spin only where it found one. Free molecules and solids were relaxed in rev-vdW-DF2 too, in cells and meshes of their own, and each method has one cutoff for them and the slab. Atoms count as bonded within 1.22 times the sum of their covalent radii plus 0.1 Å, and hollows of different stacking aren't told apart. Wavenumbers are with the slab held still, so by the reduced mass the stretch of a bond to one of its atoms is too low, by up to about half where that atom is much the lighter.", "search": "The learned potential PET-MAD relaxed 112 starts, which were made by docking it at random sites. It then tried 64 changes to the lowest. Another learned potential relaxed 144 more starts. DFT relaxed 5 of the proposed structures.", "known_errors": ["Against 9 binding energies of H, O and small molecules on Ru, Rh and Ir, derived from measurements, the mean absolute error was 0.33 eV (29% of the mean size) in rev-vdW-DF2, 0.49 (43%) in r²SCAN+rVV10, 0.33 (29%) in optB88-vdW and 0.29 (25%) in RPBE. In rev-vdW-DF2, all of them were too strong. RPBE's error is mostly that of NH₃ and two alkanes, which it binds too weakly or not at all. In rev-vdW-DF2, 7 differences between them of over 0.2 eV (0.61 on average) were 25% off, and 100% had the right sign. So rev-vdW-DF2 missed our pass mark (0.2 eV and 25%, with differences under 50% off and 85% right in sign). Trends between faces are barely tested. No measured case had a halogen, a precursor or a large ligand, or was on Mo or a compound.", "A random 75 early fragments were searched again, about three times as hard and from another seed. In rev-vdW-DF2 that found a state over 0.1 eV lower (3% of a mean formation energy) in 6 of them, by at most 0.8 eV. The larger ones among them had had about 50 to 65 starts on PET-MAD, where later ones have 112."], "first_starts_that_became_something_else_on_PET-MAD": {"cyclo[CCH(CH3)CH]*": 4}, "formation_energy_eV": {"reaction": "4 CH4(g) → CH3CHCHC* + 5.5 H2(g)", "rev-vdW-DF2": 3.05, "r²SCAN+rVV10": 3.38, "optB88-vdW": 3.05, "RPBE": 4.28, "range": "1.23 eV, 36% of their mean size (0.33 eV without RPBE)", "signs": "agree"}, "in_rev-vdW-DF2": {"bonded": "C to 2 Si and 1 W; C to 1 W; C to 1 Si", "bonds_to_the_slab_Å": {"C1–Si(s)": [1.86, 1.9], "C1–W(s)": [2.29], "C2–W(s)": [2.46], "C4–Si(s)": [1.91]}, "own_bonds_Å": {"C1–C2": 1.42, "C2–H3": 1.1, "C2–C4": 1.52, "C4–H5": 1.1, "C4–C6": 1.52, "C6–H7": 1.1, "C6–H8": 1.1, "C6–H9": 1.1}, "bader_charge_e": -2.19, "bader_charges_e": {"C1": -1.53, "C2": -0.15, "H3": 0.02, "C4": -0.59, "H5": 0.02, "C6": 0.04, "H7": -0.0, "H8": 0.01, "H9": -0.01}, "work_function_eV": {"clean": 4.63, "with_it": 4.29}, "d_band_centre_of_the_bonded_atoms_when_clean_eV": -0.31, "largest_move_of_a_slab_atom_Å": 0.63, "poses_and_their_eV_above_it_on_the_structures_mesh": [["C to 2 Si and 1 W; C to 1 W; C to 1 Si", 0.0], ["C to 2 Si and 1 W; C to 1 W; C to 1 Si", 0.02], ["C to 2 Si and 1 W; C to 1 Si and 1 W; C to 1 Si", 0.36], ["C to 2 Si; C to 1 Si", 0.55], ["C to 2 Si and 1 W", 0.66]], "structure_Å": "C1 0.00 0.00 0.63; C2 -0.29 -1.25 1.24; H3 0.57 -1.78 1.68; C4 -1.61 -1.83 1.74; H5 -2.35 -1.03 1.90; C6 -1.46 -2.71 2.97; H7 -1.11 -2.13 3.84; H8 -2.42 -3.18 3.24; H9 -0.74 -3.52 2.79; W(s) -0.06 -1.38 -1.20; Si(s) -1.04 1.15 -0.41; Si(s) 1.80 0.18 0.08; Si(s) -1.98 -2.62 0.05"}, "run_times": ["a search for a fragment's poses with the learned potential PET-MAD (93 atoms): 578 s on 16 vCPUs (Intel Xeon).", "relaxations with a learned potential, and not DFT (93 atoms): 22 s on one shared H100.", "rev-vdW-DF2 relaxation of a slab, 6 runs (84 to 93 atoms): 26 to 646 s each on 16 vCPUs (AMD EPYC, Intel Xeon).", "rev-vdW-DF2 single point on a slab, with a search for lower electronic states, 3 runs (84 to 93 atoms): 16 to 339 s each on 16 vCPUs (AMD EPYC, Intel Xeon).", "r²SCAN+rVV10 single point on a slab, with a search for lower electronic states, 2 runs (84 to 93 atoms): 82 to 231 s each on 16 vCPUs (AMD EPYC).", "optB88-vdW single point on a slab, with a search for lower electronic states, 2 runs (84 to 93 atoms): 29 to 41 s each on 16 vCPUs (AMD EPYC).", "RPBE single point on a slab, with a search for lower electronic states, 2 runs (84 to 93 atoms): 19 to 41 s each on 16 vCPUs (AMD EPYC).", "rev-vdW-DF2 force constants of an adsorbate by finite differences in the DFT code, 2 runs (93 atoms): 376 to 475 s each on 16 vCPUs (AMD EPYC, Intel Xeon)."]}